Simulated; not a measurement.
{"formula": "K3Sc(PO4)2", "space_group": "P-3", "property": "electronic permittivity and Born charges", "method": {"name": "HSE06 perturbation theory, with the ions held, on the structure from r²SCAN", "program": "dft", "known_error": "In our tests of HSE06 on 19 crystals without moments, the electronic permittivity was typically 2% from the measured one, and at worst 35% too low."}, "notes": ["The indices and the reflectance, at normal incidence, hold well below the gap and above the vibrations, and the polarisability is by Clausius and Mossotti's relation. A single permittivity is a mean over directions, and the single index and the reflectance follow from the mean electronic permittivity. The principal indices are listed lowest first, and the birefringence is their spread.", "Tensors have x along a and y in the plane of a and b, and a Born tensor is that of the atom at its site's listed position, with a row for each direction of the field. An element's sites are numbered in the structure's order.", "The structure's stability wasn't tested in HSE06.", "The remaining notes are on the crystal's structure and ground state.", "The gap in r²SCAN is typically 20 to 30% too narrow, by our tests."], "values": {"electronic_permittivity": 2.64, "refractive_index": 1.62, "principal_refractive_indices": [1.596, 1.638, 1.638], "birefringence": 0.042, "reflectance_below_the_gap": 0.057, "electronic_polarisability_Å3_per_formula_unit": 16.5, "electronic_permittivity_tensor": [[2.68, 0, 0], [0, 2.68, 0], [0, 0, 2.55]], "born_charges_e": [{"site": "K1", "mean": 1.25, "tensor": [[1.2, 0.01, 0], [-0.01, 1.2, 0], [0, 0, 1.36]]}, {"site": "K2", "mean": 1.23, "tensor": [[1.2, -0.01, 0], [0.01, 1.2, 0], [0, 0, 1.29]]}, {"site": "K3", "mean": 1.18, "tensor": [[1.18, 0, -0.02], [0, 1.16, -0.01], [0, 0.01, 1.2]]}, {"site": "Sc1", "mean": 4.12, "tensor": [[4.41, -0.15, 0], [0.15, 4.41, 0], [0, 0, 3.53]]}, {"site": "Sc2", "mean": 4.1, "tensor": [[4.43, 0.06, 0], [-0.06, 4.43, 0], [0, 0, 3.46]]}, {"site": "P", "mean": 3.67, "tensor": [[3.86, 0, 0.17], [-0.01, 3.8, 0.06], [-0.15, -0.1, 3.35]]}, {"site": "O1", "mean": -1.97, "tensor": [[-1.86, 0.81, 0.45], [0.78, -2.52, -0.74], [0.4, -0.58, -1.52]]}, {"site": "O2", "mean": -1.64, "tensor": [[-1.36, -0.02, 0.17], [-0.02, -1.27, 0.09], [0.24, 0.14, -2.29]]}, {"site": "O3", "mean": -1.96, "tensor": [[-2.91, 0.03, -1.08], [0.06, -1.28, 0.03], [-0.85, 0.03, -1.7]]}, {"site": "O4", "mean": -1.96, "tensor": [[-1.83, -0.77, 0.29], [-0.77, -2.61, 0.52], [0.28, 0.43, -1.43]]}]}, "structure": {"cell": {"a": 9.456, "c": 7.57}, "sites": [["K", "1a", 0, 0, 0], ["K", "2d", "1/3", "2/3", 0.0074], ["K", "6g", 0.0018, 0.3345, 0.2561], ["Sc", "1b", 0, 0, 0.5], ["Sc", "2d", "1/3", "2/3", 0.5321], ["P", "6g", 0.0119, 0.672, 0.273], ["O", "6g", 0.0069, 0.1832, 0.6603], ["O", "6g", 0.0657, 0.6996, 0.082], ["O", "6g", 0.1444, 0.6624, 0.3861], ["O", "6g", 0.1535, 0.4878, 0.7017]], "relaxed_in": "r²SCAN", "starting_structure": "a measured one from the Crystallography Open Database"}, "ground_state": {"method": "r²SCAN", "program": "dft", "energy_above_hull_meV_per_atom": 0, "magnetic_order": "none"}, "run_times": {"this_property": ["HSE06 single point (42 atoms, 9 k-points): 23 s on 16 vCPUs (Intel Xeon).", "HSE06 DFPT permittivity and Born charges with their ground state (42 atoms, 9 k-points, further k-points of its own for the field's response): 1.8 min on 32 vCPUs (Intel Xeon).", "Together these used 65 vCPU-minutes."]}}